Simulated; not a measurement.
{"formula": "Ba2YAg5S6", "space_group": "C2/m", "property": "orbital make-up of the electronic states", "method": {"name": "r²SCAN, with Löwdin's projections of the states", "program": "our DFT code", "known_error": "In our tests on 61 crystals, our DFT code and VASP agreed within 0.05 eV on a centre and 1 point on a share nine times in ten, but another choice of orbitals often changes a share by 10 to 60% of itself, and typically moves a centre by 0.1 eV, or by 0.3 for an early metal's d and 0.7 for a metal's p."}, "notes": ["Our DFT code projects the states on free atoms' orbitals, made orthogonal by Löwdin's method, and our own script averages over energy, so counts and shares are approximate.", "A shell's centre is the mean energy of the middle 80% of its filled states, over all its element's atoms, and its marks are the means around their 10% and 90% points. Its count includes its share of the bonds, so a formally empty shell has one too.", "Energies are from the valence-band top, and states are counted down to −12 eV, or −17 for Ba 5p, Y 4d and S 3p. A shell may have gaps between its marks, so its centre is a mean and needn't be a level. Weight in a distant band can pull a mark far out, and the centre too.", "The shares of the highest filled and the lowest empty state are means over any states that are degenerate with them. Those within 0.3 eV can differ, since a flatter band nearby can outweigh that state.", "The rest of the states lies in shells that aren't named, such as most elements' outer s, or in no orbital, as between the atoms. Most metals' empty p shells aren't projected on, so their neighbours' counts and shares take in part of that weight.", "The empty d shell of Ba is projected on for the shares, and not for the counts.", "The d shells of Ba and Y are wide enough to take in part of the neighbours' states, so their weight in the filled states can be too high.", "These states are calculated without spin–orbit coupling, which would split Ba 5p.", "The remaining notes are on the crystal's structure and ground state.", "r²SCAN puts Cu's and Ag's filled d levels too high, so such a compound's gap is typically 0.6 to 1.1 eV too narrow, and can close."], "values": {"filled_shells": {"Ag 4d": {"electrons_per_atom": 9.8, "centre_eV": -3.61, "lower_mark_eV": -4.9, "upper_mark_eV": -1.8}, "Ba 5p": {"electrons_per_atom": 6.0, "centre_eV": -12.7, "lower_mark_eV": -13.5, "upper_mark_eV": -11.8}, "Y 4d": {"electrons_per_atom": 1.8, "centre_eV": null, "lower_mark_eV": null, "upper_mark_eV": -1.5}, "S 3p": {"electrons_per_atom": 5.1, "centre_eV": -2.65, "lower_mark_eV": -4.8, "upper_mark_eV": -0.7}}, "shares_within_0.3_eV_of_the_valence_band_top_percent": {"S 3p": 64, "Ag 4d": 30, "Ba 5d": 2, "Y 4d": 1, "the rest": 3}, "shares_within_0.3_eV_of_the_conduction_band_bottom_percent": {"Y 4d": 47, "Ba 5d": 30, "S 3p": 7, "Ag 4d": 2, "the rest": 14}, "shares_of_the_highest_filled_state_percent": {"S 3p": 68, "Ag 4d": 28, "Ba 5d": 2, "the rest": 1}, "shares_of_the_lowest_empty_state_percent": {"Y 4d": 46, "Ba 5d": 32, "S 3p": 4, "Ag 4d": 1, "the rest": 17}}, "structure": {"cell": {"a": 13.945, "b": 4.183, "c": 11.222, "beta": 95.14}, "sites": [["Ag", "2a", 0, 0, 0], ["Ag", "4i", 0.0185, 0, 0.2521], ["Ag", "4i", 0.3558, 0, 0.0421], ["Ba", "4i", 0.2537, 0, 0.7036], ["Y", "2d", 0, 0.5, 0.5], ["S", "4i", 0.1253, 0, 0.4527], ["S", "4i", 0.1586, 0, 0.1007], ["S", "4i", 0.4126, 0, 0.2674]], "relaxed_in": "r²SCAN", "starting_structure": "a calculated one from the Materials Project"}, "ground_state": {"method": "r²SCAN", "program": "our DFT code", "energy_above_hull_meV_per_atom": 0, "magnetic_order": "none"}, "notes_on_the_results": {"notes": ["Part of Y 4d lies far down, among the s bands, which pull its lower mark down to −12.1 eV, and can pull its centre too, which comes out at −3.79 eV, so neither is given as a value.", "The highest energy at which Ba 5p holds most of the states is −12.45 eV, with no empty range between that and the next filled states."]}, "run_times": {"this_property": ["Our DFT code, r²SCAN single point with density of states, 2 runs (14 atoms, 108 k-points, 980-point k-mesh for the density of states): 53 to 54 s each on 16 vCPUs (AMD EPYC).", "Of these, the runs added for the analysis of the shells used 14 vCPU-minutes.", "Of these, the runs added for the analysis of the band edges used 14 vCPU-minutes."]}}